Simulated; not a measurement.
{"material": "amorphous SiO₂/largely crystalline HfO₂ with an oxide layer of 50% La and 50% Ra", "family": "dipole layers between amorphous silica and largely crystalline hafnia", "design": {"dopant": "La", "codopant": "Ra", "share": 50}, "added_cations_1e14_per_cm2": {"La": 3.63, "Ra": 3.63}, "method": "Learned potentials made this structure. NEP89 quenched the two films, and PET-MAD relaxed them, and then, with every mass set to 25 u, melted the middle of the stack at 5000 K, held it at 3200 K for 4.5 ps, cooled it to 1400 K in 9 ps and then to 100 K, and relaxed it. r²SCAN at 500 eV (PAW, Γ point, dipole correction) then relaxed it for up to 12 steps, towards 0.12 eV/Å. Atoms tagged 0 stayed where the potentials put them, and those tagged 2 moved as one body. The undoped stacks' and crystalline oxides' values were calculated beforehand in the DFT code, with the same PAW files. A threshold shift is the vacuum step of a blank, which is the same stack with a layer of HfO₂, less this stack's.", "check_against_measurements": "This method missed its check: for six elements, differences between mean shifts were 0.32 V off, where 0.25 was allowed and predicting no change gives 0.44. That supports a large change's direction, and not its size. The other quantities are unchecked. No measured shift was compared for Ra.", "limits": "There is no silicon channel, gate metal or fixed charge, and the layer was put at the interface by hand. The potentials have no explicit long-range electrostatics. PET-MAD's energies favour large dipoles more than r²SCAN's do, so it probably exaggerates differences between layers. The slab's free faces can set its gap. The melt's height is fixed by an assumed volume for each oxide, which the added thickness mostly repeats.", "note": "This is one small glass. Its step scatters from glass to glass by 0.6 to 1.2 V, depending on the layer, so only the mean of many is a prediction. A state's shares are as the DFT code divides it among the atoms, and another division would give other shares.", "zero_of_the_shifts": "The blank only adds HfO₂ to HfO₂, which should shift nothing, yet its vacuum step lies 0.26 ± 0.05 V from that of the stack with no layer, for an unknown cause. So the zero of these shifts is unsure by about that much, and those from the blank were mostly more negative than the measured ones.", "threshold_shift_of_all_cells_V": {"mean": -1.103, "standard_error": 0.084, "cells": 127, "mean_from_the_stack_with_no_layer": -0.842}, "r2SCAN": {"vacuum_step_hafnia_less_silica_eV": -0.864, "slab_gap_eV": 4.24, "highest_filled_state_shares": {"Si": 0.02, "O": 0.94, "Hf": 0.02, "La": 0.02, "Ra": 0.0}, "lowest_empty_state_shares": {"Si": 0.0, "O": 0.41, "Hf": 0.57, "La": 0.0, "Ra": 0.01}, "threshold_shift_V": -0.509, "largest_force_left_eV_per_angstrom": 0.092, "dopants": {"La": {"effective_coordination_number": 5.15, "oxygen_bond_angstrom": 2.371, "share_of_its_oxygens_on_Si": 0.63, "share_of_its_oxygens_on_Hf": 0.32}, "Ra": {"effective_coordination_number": 5.74, "oxygen_bond_angstrom": 2.795, "share_of_its_oxygens_on_Si": 0.21, "share_of_its_oxygens_on_Hf": 0.75}}, "Si_O_Si_bridges": 44, "oxygens_on_one_Si": 8, "O_O_bonds": 0}, "structure_from_the_learned_potentials": {"cell_angstrom": [10.5, 10.5, 30.0], "elements": "Si Si Si O Si O Si O O O O Si Si Si Si O O Si O Si Si O O Si O Si O O Si O O Si O Si O Si Si O Si Si Si O O O O O O O O Si O O O O Si O O O O O O O O O O O O O O O O O O Hf Hf O O O O O O O O O Hf O O O O O O O O Hf O O O Hf O Hf O O Hf O Hf Hf Hf O O O Hf O O Hf Hf O O Hf O O Hf Hf O O O Hf Hf O O Hf Hf O Hf O O O O Hf Hf O O Hf O O La O La O La O O Ra La Ra Ra Ra O O O O O O", "tags": "101111000111011101011101101001101000010001110000010101001001000001010111211112112111222122212111221211221122222222112222112121111211212112121221111111111111111111", "positions_angstrom": [[3.018, 7.269, 11.36], [4.583, 10.281, 6.344], [5.667, 6.002, 11.286], [9.875, 2.325, 11.9], [7.677, 9.561, 11.841], [8.315, 3.948, 10.342], [7.96, 3.932, 8.73], [3.571, 0.845, 5.586], [2.392, 4.998, 7.848], [3.046, 3.687, 10.741], [5.904, 6.83, 9.916], [7.678, 6.924, 13.427], [2.43, 1.911, 6.103], [2.585, 10.452, 11.467], [4.552, 3.177, 10.636], [3.24, 0.643, 10.148], [4.439, 0.126, 7.947], [5.647, 1.244, 13.022], [9.932, 1.533, 7.602], [0.315, 6.194, 10.996], [9.156, 3.772, 11.725], [4.388, 6.724, 12.094], [4.771, 2.489, 9.125], [10.064, 0.049, 10.833], [4.86, 2.131, 11.885], [3.667, 1.329, 8.749], [5.509, 4.454, 10.909], [2.744, 3.464, 5.675], [8.448, 7.494, 6.901], [6.966, 6.096, 12.224], [1.042, 0.492, 11.164], [3.612, 7.319, 6.631], [1.562, 6.74, 11.911], [7.721, 10.218, 6.163], [0.664, 5.128, 5.982], [2.115, 6.365, 8.68], [6.062, 6.389, 8.37], [8.567, 4.02, 13.198], [2.249, 4.91, 6.223], [8.604, 1.15, 8.456], [9.87, 1.815, 5.999], [2.749, 0.675, 12.865], [10.375, 9.217, 9.967], [7.807, 8.882, 10.357], [9.361, 3.34, 5.661], [0.924, 1.578, 5.534], [7.606, 2.42, 8.271], [9.434, 7.773, 8.179], [8.337, 8.736, 5.861], [9.18, 8.16, 9.743], [4.711, 6.505, 7.51], [2.96, 8.878, 11.486], [7.852, 10.403, 7.775], [1.698, 3.406, 14.396], [9.651, 4.77, 6.405], [9.295, 4.494, 7.978], [0.725, 6.166, 9.438], [6.132, 10.405, 5.817], [3.072, 6.178, 5.575], [6.746, 6.742, 14.744], [4.128, 8.732, 6.045], [7.008, 7.414, 7.595], [8.808, 6.131, 6.071], [6.715, 4.896, 8.359], [2.352, 7.602, 7.641], [9.212, 10.107, 12.178], [8.712, 0.802, 5.419], [3.172, 6.697, 9.87], [2.51, 1.845, 7.73], [9.03, 0.928, 9.968], [6.767, 0.379, 12.073], [0.018, 4.744, 11.636], [8.598, 1.716, 24.507], [2.907, 7.111, 20.468], [8.752, 10.478, 20.47], [0.868, 0.826, 16.989], [9.715, 8.718, 20.998], [8.568, 3.466, 22.553], [9.597, 7.156, 18.78], [9.445, 2.885, 15.694], [0.913, 8.702, 24.581], [6.714, 6.621, 19.338], [6.87, 3.883, 19.559], [4.573, 5.367, 17.194], [4.722, 5.204, 23.037], [8.602, 8.708, 24.517], [8.565, 10.455, 22.561], [4.256, 5.357, 20.764], [5.842, 3.457, 22.741], [3.352, 1.708, 24.519], [8.571, 6.966, 22.552], [8.824, 0.254, 15.752], [0.598, 6.96, 22.752], [5.961, 1.852, 19.174], [7.427, 9.015, 19.884], [4.044, 7.238, 18.785], [3.354, 8.699, 24.507], [7.312, 6.957, 24.133], [2.436, 0.776, 19.12], [9.978, 5.212, 23.038], [2.064, 8.943, 20.171], [4.594, 8.612, 20.885], [7.306, 3.462, 24.133], [3.319, 6.937, 22.559], [8.481, 7.17, 20.378], [1.161, 9.884, 18.438], [9.978, 8.707, 23.05], [3.312, 10.461, 22.562], [3.313, 3.448, 22.553], [3.352, 5.195, 24.513], [9.979, 1.709, 23.045], [0.911, 1.71, 24.576], [0.909, 5.21, 24.571], [7.31, 10.459, 24.141], [9.375, 1.515, 17.15], [9.925, 1.719, 20.928], [0.59, 3.459, 22.755], [2.063, 10.455, 24.151], [6.163, 8.705, 24.565], [0.591, 10.457, 22.767], [8.63, 3.305, 20.388], [5.738, 8.478, 18.879], [6.157, 5.208, 24.562], [7.414, 1.531, 20.554], [8.599, 5.216, 24.504], [10.383, 5.377, 18.293], [3.637, 10.395, 20.452], [4.553, 1.641, 20.914], [9.848, 3.424, 18.72], [2.062, 6.951, 24.144], [2.887, 6.63, 17.067], [9.683, 10.372, 18.674], [4.721, 1.709, 23.043], [9.404, 5.232, 20.722], [6.159, 1.714, 24.566], [9.188, 5.5, 16.695], [1.66, 5.9, 19.491], [4.73, 8.703, 23.04], [5.278, 5.101, 19.072], [5.837, 10.458, 22.757], [1.372, 5.295, 16.887], [2.062, 3.455, 24.142], [5.844, 6.954, 22.742], [4.574, 3.161, 18.572], [10.484, 4.915, 14.818], [7.435, 1.757, 17.796], [5.078, 8.449, 14.776], [9.41, 6.996, 10.87], [1.747, 2.739, 12.26], [1.765, 8.361, 17.376], [3.346, 7.222, 15.303], [8.7, 8.243, 16.441], [8.687, 1.568, 13.891], [2.988, 1.858, 15.99], [2.194, 3.233, 20.158], [6.787, 4.335, 15.828], [9.202, 6.784, 13.846], [7.273, 8.519, 13.013], [6.463, 2.27, 13.977], [4.995, 0.159, 14.015], [6.051, 8.543, 16.957], [5.084, 10.451, 18.94]]}, "structure_after_r2SCAN": {"cell_angstrom": [10.5, 10.5, 30.0], "elements": "Si Si Si O Si O Si O O O O Si Si Si Si O O Si O Si Si O O Si O Si O O Si O O Si O Si O Si Si O Si Si Si O O O O O O O O Si O O O O Si O O O O O O O O O O O O O O O O O O Hf Hf O O O O O O O O O Hf O O O O O O O O Hf O O O Hf O Hf O O Hf O Hf Hf Hf O O O Hf O O Hf Hf O O Hf O O Hf Hf O O O Hf Hf O O Hf Hf O Hf O O O O Hf Hf O O Hf O O La O La O La O O Ra La Ra Ra Ra O O O O O O", "tags": "101111000111011101011101101001101000010001110000010101001001000001010111211112112111222122212111221211221122222222112222112121111211212112121221111111111111111111", "positions_angstrom": [[2.985, 7.328, 11.36], [4.583, 10.281, 6.344], [5.63, 6.026, 11.27], [9.814, 2.375, 11.872], [7.637, 9.588, 11.8], [8.282, 3.986, 10.325], [7.96, 3.932, 8.73], [3.571, 0.845, 5.586], [2.392, 4.998, 7.848], [3.004, 3.74, 10.667], [5.861, 6.85, 9.895], [7.597, 6.967, 13.389], [2.43, 1.911, 6.103], [2.546, 10.514, 11.492], [4.502, 3.209, 10.607], [3.198, 0.645, 10.135], [4.439, 0.126, 7.947], [5.569, 1.204, 12.922], [9.932, 1.533, 7.602], [0.287, 6.226, 10.987], [9.092, 3.818, 11.719], [4.351, 6.752, 12.086], [4.771, 2.489, 9.125], [10.039, 0.066, 10.84], [4.78, 2.124, 11.816], [3.667, 1.329, 8.749], [5.465, 4.475, 10.912], [2.744, 3.464, 5.675], [8.448, 7.494, 6.901], [6.956, 6.142, 12.15], [1.004, 0.528, 11.174], [3.612, 7.319, 6.631], [1.527, 6.792, 11.888], [7.721, 10.218, 6.163], [0.664, 5.128, 5.982], [2.115, 6.365, 8.68], [6.062, 6.389, 8.37], [8.428, 4.055, 13.152], [2.249, 4.91, 6.223], [8.604, 1.15, 8.456], [9.87, 1.815, 5.999], [2.66, 0.776, 12.881], [10.362, 9.253, 9.946], [7.786, 8.92, 10.309], [9.361, 3.34, 5.661], [0.924, 1.578, 5.534], [7.606, 2.42, 8.271], [9.434, 7.773, 8.179], [8.337, 8.736, 5.861], [9.163, 8.2, 9.728], [4.711, 6.505, 7.51], [2.929, 8.936, 11.528], [7.852, 10.403, 7.775], [1.448, 3.398, 14.336], [9.651, 4.77, 6.405], [9.295, 4.494, 7.978], [0.726, 6.138, 9.436], [6.132, 10.405, 5.817], [3.072, 6.178, 5.575], [6.637, 6.755, 14.674], [4.128, 8.732, 6.045], [7.008, 7.414, 7.595], [8.808, 6.131, 6.071], [6.715, 4.896, 8.359], [2.352, 7.602, 7.641], [9.178, 10.107, 12.165], [8.712, 0.802, 5.419], [3.149, 6.762, 9.867], [2.51, 1.845, 7.73], [9.018, 0.947, 9.965], [6.757, 0.434, 11.971], [-0.052, 4.8, 11.655], [8.207, 1.9, 24.443], [2.562, 7.279, 20.401], [8.36, 10.654, 20.416], [0.515, 0.914, 16.927], [9.344, 8.907, 20.941], [8.177, 3.651, 22.489], [9.244, 7.316, 18.725], [9.115, 2.972, 15.66], [0.522, 8.886, 24.517], [6.35, 6.806, 19.318], [6.523, 4.06, 19.472], [4.311, 5.643, 17.114], [4.331, 5.388, 22.973], [8.21, 8.893, 24.453], [8.174, 10.64, 22.497], [3.907, 5.544, 20.69], [5.451, 3.642, 22.677], [2.961, 1.893, 24.455], [8.18, 7.15, 22.488], [8.502, 0.347, 15.708], [0.207, 7.145, 22.688], [5.595, 2.041, 19.096], [7.064, 9.192, 19.83], [3.679, 7.461, 18.71], [2.963, 8.884, 24.443], [6.921, 7.142, 24.069], [2.075, 0.909, 19.047], [9.587, 5.397, 22.974], [1.702, 9.104, 20.146], [4.242, 8.792, 20.837], [6.916, 3.646, 24.069], [2.928, 7.122, 22.495], [8.12, 7.357, 20.308], [0.778, 10.017, 18.415], [9.587, 8.892, 22.986], [2.922, 10.645, 22.498], [2.922, 3.633, 22.489], [2.961, 5.38, 24.449], [9.588, 1.894, 22.981], [0.52, 1.894, 24.512], [0.518, 5.394, 24.507], [6.918, 10.644, 24.077], [9.032, 1.594, 17.097], [9.549, 1.886, 20.88], [0.199, 3.644, 22.691], [1.672, 10.64, 24.087], [5.772, 8.89, 24.501], [0.2, 10.641, 22.703], [8.277, 3.482, 20.318], [5.403, 8.648, 18.791], [5.766, 5.393, 24.498], [7.041, 1.717, 20.478], [8.208, 5.401, 24.44], [10.069, 5.539, 18.273], [3.289, 10.562, 20.372], [4.178, 1.817, 20.846], [9.533, 3.587, 18.702], [1.67, 7.136, 24.08], [2.582, 6.825, 16.974], [9.309, 10.545, 18.638], [4.33, 1.894, 22.979], [9.01, 5.416, 20.679], [5.768, 1.899, 24.502], [8.912, 5.593, 16.666], [1.303, 6.059, 19.49], [4.339, 8.888, 22.976], [4.941, 5.283, 18.996], [5.446, 10.643, 22.693], [1.073, 5.489, 16.858], [1.671, 3.64, 24.078], [5.453, 7.138, 22.678], [4.236, 3.354, 18.46], [10.25, 4.948, 14.836], [7.063, 1.945, 17.706], [4.931, 8.4, 14.698], [9.395, 7.033, 10.838], [1.661, 2.829, 12.215], [1.384, 8.5, 17.352], [2.988, 7.464, 15.217], [8.475, 8.298, 16.356], [8.537, 1.629, 13.838], [2.714, 1.671, 15.812], [1.867, 3.385, 20.085], [6.562, 4.274, 15.854], [9.127, 6.855, 13.785], [7.194, 8.556, 12.958], [6.3, 2.221, 13.939], [4.916, 0.024, 13.785], [5.759, 8.695, 16.89], [4.739, 10.621, 18.873]]}, "run_times": ["melt and quench of 2 cells with the learned potential PET-MAD, 64 runs (162 atoms): 2,928 to 5,736 s each on 4 vCPUs (AMD EPYC, Intel Xeon).", "r²SCAN relaxation, 128 runs (162 atoms): 255 to 2,929 s each on 16 vCPUs (AMD EPYC, Intel Xeon).", "HSE06 single point, 4 runs (162 atoms): 498 to 577 s each on 16 vCPUs (AMD EPYC)."]}